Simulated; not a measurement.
{"formula": "Sr6IrN", "space_group": "C2/m", "property": "electric field gradients and quadrupole couplings", "method": {"name": "r²SCAN+rVV10", "program": "our DFT code", "known_error": "In our tests on 74 crystals, 83 quadrupole couplings of various elements lay typically 10% from the measured ones, and within 25% four times in five, though small ones can be far off."}, "notes": ["The gradients are for atoms at rest. Vzz is the tensor's principal value of largest size. A coupling is the size of eQVzz/h, for the isotope's tabulated quadrupole moment Q (Stone, IAEA, INDC(NDS)-0833, 2021). A site's number counts its element's sites in the structure's order. The gradients are calculated with harder PAW data than usual, which can change the gradients at elements other than Ir by about a tenth.", "Spin–orbit coupling is left out, which can move the gradients at and beside Ir. In our tests it moved some heavy elements' by next to nothing, and Bi's in Bi₂Se₃ by over half.", "The gradient at Ir is less sure than the known error says. In our repeats of gradients over 0.3 × 10²¹ V/m² that passed our other checks, our DFT code's and VASP's sizes differed by over a quarter at 17 of 48 sites of Ni and 12 of 44 of Ir, against 4% of all others."], "caution": "Some of these results are doubtful; see the notes after them.", "values": {"sites": {"Sr1": {"Vzz_1e21_V_per_m2": -14.8, "asymmetry": 0.01, "isotope": "87Sr", "quadrupole_coupling_size_MHz": 109, "highest_NQR_line_MHz": 18.2}, "Sr2": {"Vzz_1e21_V_per_m2": -6.65, "asymmetry": 0.85, "isotope": "87Sr", "quadrupole_coupling_size_MHz": 49.1, "highest_NQR_line_MHz": 7.68}, "N": {"Vzz_1e21_V_per_m2": 0.2, "asymmetry": 0.74, "isotope": "14N", "quadrupole_coupling_size_MHz": 0.099, "highest_NQR_line_MHz": 0.093}}}, "structure": {"cell": {"a": 7.087, "b": 12.702, "c": 6.975, "beta": 107.54}, "sites": [["Sr", "4i", 0.2574, 0, 0.7241], ["Sr", "8j", 0.2217, 0.3566, 0.7397], ["Ir", "2a", 0, 0, 0], ["N", "2d", 0, 0.5, 0.5]], "relaxed_in": "r²SCAN+rVV10", "starting_structure": "a calculated one from the Alexandria database"}, "ground_state": {"method": "r²SCAN+rVV10", "program": "our DFT code", "energy_above_hull_meV_per_atom": 93, "magnetic_order": "none"}, "notes_on_the_results": {"notes": ["By Löwdin's projections, Ir's d orbitals hold 8.39 electrons, and dxy + dx²−y² − (dxz + dyz)/2 − dz² is +0.03, with z along the axis of Vzz. These counts move charge from anions to cations, so they compare only between sites with like neighbours, and to about 0.03 electron. A positive imbalance makes Vzz more positive, but uneven p orbitals, which aren't counted, often outweigh it.", "At Sr1, Sr2 and N, a coarser mesh of k-points may change the gradient by up to a quarter, or by 0.04 × 10²¹ V/m² where it is small.", "Where the asymmetry is near 1, Vzz's sign and axis say little.", "The remaining notes are on the crystal's structure and ground state.", "No moments are counted, by the atomic spheres and the net moment, but the run that gives the ground state's energy is spin-polarised, which the real crystal may not be. Its spin density's absolute value adds up to 0.17 μB per atom. Other results here may be for a state without spin."]}, "run_times": {"this_property": ["Our DFT code, r²SCAN+rVV10 single point with electric field gradients, 2 runs (8 atoms, 800 eV cutoff): 54 s (648 k-points) and 1.9 min (1,470 k-points) on 16 vCPUs (AMD EPYC).", "Our DFT code, r²SCAN+rVV10 single point, 2 runs (8 atoms, 288 k-points, spin-polarised): 64 to 83 s each on 16 vCPUs (AMD EPYC).", "Together these used 84 vCPU-minutes."]}}